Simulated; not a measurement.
{"formula": "MgAgP", "space_group": "F-43m", "property": "lattice thermal conductivity", "of": {"temperature_K": 600}, "method": {"name": "the phonons' Boltzmann equation with three-phonon, four-phonon and isotope scattering, and wave-like tunnelling between branches, on forces from r²SCAN", "program": "The DFT code, phono3py 4.13 and FourPhonon 1.3, with our own scripts for the force constants", "known_error": "In our tests near 300 K, some in PBEsol, crystals that were too anharmonic for this method or had imaginary modes came out at 0.3 to 4 times the measured value."}, "notes": ["The crystal is taken as perfectly ordered, and any mixing of its elements on one kind of site, as in a solid solution, would usually lower the conductivity, and greatly if their masses differ widely.", "Wavevectors q are in the reciprocal axes of the conventional cell."], "caution": "Some of these results are doubtful; see the notes after them.", "structure": {"cell": {"a": 6.103}, "sites": [["Mg", "4a", 0, 0, 0], ["Ag", "4b", 0.5, 0.5, 0.5], ["P", "4c", 0.25, 0.25, 0.25]], "relaxed_in": "r²SCAN", "starting_structure": "a calculated one from the Alexandria database"}, "values": {"conductivity_W_per_m_K": null}, "ground_state": {"method": "r²SCAN", "program": "dft", "energy_above_hull_meV_per_atom": 73, "magnetic_order": "none"}, "notes_on_the_results": {"notes": ["The conductivity isn't settled, since in displacements as large as thermal motion's at 600 K the cubic forces are 36.1% of the harmonic ones, and we trust force constants of the lattice at rest only up to 30%. The fitted force constants give no imaginary phonon.", "Its phonons' widths are on average 10.0% of their frequencies, where we trust this perturbation theory only up to 8%. Without four-phonon scattering, whose calculated rates are unsure once they are so high, the mean width would be 6.4%. The solution itself came to 1.28 W/(m K), as a mean over directions. That and the figures below may be far off, and count as no values. In our tests, crystals that were too anharmonic mostly came out at 0.4 to 0.9 times their measured conductivities, but CuI at 4 times. The force constants were fitted to the forces in 78 randomly displaced supercells, with Born charges found by perturbation theory with r²SCAN.", "The heat capacity is 2.15 MJ/(m³ K). In displacements as large as classical thermal motion's, the cubic forces are 36% of the harmonic ones. The strongest bonds set that figure, which says little of a loosely held atom. Over all the modes, most of which carry little heat, the phonons' widths are on average 10.0% of their frequencies, and would be 6.4% without four-phonon scattering. Four-phonon collisions make 41% of the scattering of those that carry the heat.", "Half of the heat is carried by phonons below 36 cm⁻¹, and nine tenths below 173, in a spectrum that reaches 328 and whose widest gap runs from 78 to 124. Half is carried by free paths of over 22 nm, in modes that hold 0.49% of the heat capacity. Half is carried by phonons that are faster than 2.3 km/s, and half by those that live longer than 9.7 ps. These medians follow whichever modes still carry the heat, so more scattering can raise them.", "By frequency, in steps of 20 cm⁻¹ from zero, the shares of the heat are 15, 37, 26, 4, 0, 0, 0, 3, 6 and 4%, with 5% above 200. By branch, counted from the lowest at each wavevector, the first 6 carry 28, 28, 27, 2, 5 and 9%, and the other 3 together 1%.", "These are the 8 modes with the largest shares of the heat on this mesh of 4,913 wavevectors, each with its number of equivalent wavevectors, its frequency, speed and lifetime, and their joint share: branch 3 at q = (1/17, 1/17, 1/17), ×8, 27 cm⁻¹, 4.6 km/s, 19 ps, 8.1%; branch 3 at q = (2/17, 0, 0), ×6, 31 cm⁻¹, 4.4 km/s, 24 ps, 6.7%; branch 2 at q = (1/17, 1/17, 1/17), ×8, 14 cm⁻¹, 2.5 km/s, 45 ps, 5.4%; branch 1 at q = (1/17, 1/17, 1/17), ×8, 14 cm⁻¹, 2.5 km/s, 45 ps, 5.4%; branch 3 at q = (3/17, 1/17, 1/17), ×24, 48 cm⁻¹, 3.5 km/s, 6.4 ps, 3.4%; branch 3 at q = (2/17, 2/17, 0), ×12, 42 cm⁻¹, 3.8 km/s, 9.2 ps, 3.1%; branch 2 at q = (3/17, 1/17, 1/17), ×24, 27 cm⁻¹, 2.2 km/s, 14 ps, 3.0%; branch 1 at q = (3/17, 3/17, 1/17), ×24, 33 cm⁻¹, 1.9 km/s, 18 ps, 2.5%. The modes nearest Γ also stand for the longer waves that the mesh misses, so their shares, and those of the lowest frequencies, depend on the mesh. The four-phonon rates are sampled at random, so the lifetime and share of a mode that is scattered mostly that way can be far off.", "It would be 73% higher without four-phonon scattering, the same with one isotope of each element, and the same by relaxation times, which treat every collision as resisting the flow. Tunnelling between modes gives 15% of it, or 0.20 W/(m K), which is left out of the shares of the heat above. Our own correction for the longest sound waves, which phono3py's mesh samples poorly, gives 12% of the conductivity. In grains of 100 nm, whose walls scatter every phonon, it is 1.00 W/(m K), or 78% as much. That includes 0.20 W/(m K) of tunnelling, which was calculated again with the walls' scattering added to the modes' widths. Of the heat in those grains, tunnelling aside, half is carried below 44 cm⁻¹ and nine tenths below 184, and the lowest three branches carry 77%. Tunnelling isn't calculated again for the mean values without four-phonon scattering and with one isotope of each element, but is held at 0.20 W/(m K).", "By the fitted force constants, the lowest optical mode at Γ is 124 cm⁻¹, with 39% of its kinetic energy on P, 34% on Ag and 27% on Mg; and the lowest mode of the waves that double the cell, at L, is 55 cm⁻¹, moving the atoms mostly across the wavevector, with 86% of its kinetic energy on Ag. A mode can be low because its atoms are heavy, so these shares needn't show which atom is held most loosely.", "At 600 K its phonons are strongly damped. Heat then also shifts their frequencies, which is left out, and can change the value by a third or more.", "A separate calculation of its harmonic spectrum, by frozen waves, found no imaginary mode at its own wavevectors.", "The remaining notes are on the crystal's structure and ground state.", "In r²SCAN, a gap as narrow as this crystal's is often half the real one, or less."]}, "run_times": {"this_property": ["Drawing of randomly displaced supercells: 1 s on 4 vCPUs (AMD EPYC).", "r²SCAN single point, 78 runs: from 10 s (21 atoms, 48 k-points) to 80 s (30 atoms, 48 k-points) on 16 vCPUs (Intel Xeon), summing to 29 min.", "r²SCAN single point, 4 runs (18 atoms, 48 k-points): 25 to 59 s each on 4 vCPUs (Intel Xeon), summing to 2.3 min.", "r²SCAN DFPT permittivity and Born charges with their ground state (3 atoms, 9×9×9 k-mesh, further k-points of its own for the field's response): 27 s on 4 vCPUs (Intel Xeon).", "phono3py and FourPhonon, phonon Boltzmann transport with three-phonon scattering and randomly sampled four-phonon processes, after a fit of force constants to given forces (3 atoms, 4,913 three-phonon q-points): 64 s on 16 vCPUs (Intel Xeon).", "Together these used 8.3 vCPU-hours."]}}